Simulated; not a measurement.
{"formula": "Ti2VTe4", "space_group": "Cm", "property": "electric field gradients and quadrupole couplings", "method": {"name": "r²SCAN", "program": "dft", "known_error": "In our tests on 74 crystals, none a known magnet or with a U, 83 quadrupole couplings lay typically 10% from the measured ones, but small ones can be far off, and in four salts with nearly degenerate d orbitals Fe's Mössbauer splittings were mostly 1.6 to 3 times too large."}, "notes": ["The gradients are for atoms at rest. Vzz is the tensor's principal value of largest size. A coupling is the size of eQVzz/h, for the isotope's tabulated quadrupole moment Q (Stone, IAEA, INDC(NDS)-0833, 2021). A site's number counts its element's sites in the structure's order.", "Spin–orbit coupling is left out, which can move the gradients at and beside Te. In our tests it moved some heavy elements' by next to nothing, and Bi's in Bi₂Se₃ by over half.", "The gradients are those of the magnetic state, whose order, uneven filling of the orbitals or slight distortion can give a site a gradient or an asymmetry that the structure's symmetry forbids. Where it makes a site's atoms differ, the largest is given. An NQR line leaves out the hyperfine field of that order, which would split it.", "The remaining notes are on the crystal's structure and ground state.", "r²SCAN can choose the wrong magnetic order, or give one to a crystal that really has none."], "caution": "The crystal's structure or ground state is in some doubt; see the notes after the results.", "structure": {"cell": {"a": 14.439, "b": 3.96, "c": 7.018, "beta": 118.48}, "sites": [["Ti", "2a", 0, 0, 0], ["Ti", "2a", 0.2417, 0, 0.2805], ["V", "2a", 0.496, 0, 0.5645], ["Te", "2a", 0.1318, 0, 0.8289], ["Te", "2a", 0.3627, 0, 0.7421], ["Te", "2a", 0.612, 0, 0.323], ["Te", "2a", 0.8785, 0, 0.2499]], "relaxed_in": "r²SCAN", "starting_structure": "a calculated one from the Materials Project"}, "values": {"sites": {"Ti1": {"Vzz_1e21_V_per_m2": -3.87, "asymmetry": 0.3, "isotope": "49Ti", "quadrupole_coupling_size_MHz": 23.1, "highest_NQR_line_MHz": 4.91}, "Ti2": {"Vzz_1e21_V_per_m2": 4.09, "asymmetry": 0.55, "isotope": "49Ti", "quadrupole_coupling_size_MHz": 24.4, "highest_NQR_line_MHz": 5.07}, "V": {"Vzz_1e21_V_per_m2": -1.12, "asymmetry": 0.72, "Vzz_axis": "at 72° to its shortest bond (to Te)", "isotope": "51V", "quadrupole_coupling_size_MHz": 1.41, "highest_NQR_line_MHz": 0.285}, "Te1": {"Vzz_1e21_V_per_m2": -5.49, "asymmetry": 0.6}, "Te2": {"Vzz_1e21_V_per_m2": 5.22, "asymmetry": 0.41}, "Te3": {"Vzz_1e21_V_per_m2": -4.19, "asymmetry": 0.46}, "Te4": {"Vzz_1e21_V_per_m2": -6.26, "asymmetry": 0.37}}}, "ground_state": {"method": "r²SCAN", "program": "dft", "energy_above_hull_meV_per_atom": 28, "magnetic_order": "antiferromagnetic", "kind_of_order_is_decided_in_this_method": false}, "notes_on_the_results": {"notes": ["By Löwdin's projections, V's d orbitals hold 3.87 electrons, and dxy + dx²−y² − (dxz + dyz)/2 − dz² is −0.04, with z along the axis of Vzz. These counts move charge from anions to cations, so they compare only between sites with like neighbours, and to about 0.03 electron. A positive imbalance makes Vzz more positive, but uneven p orbitals, which aren't counted, often outweigh it.", "The remaining notes are on the crystal's structure and ground state.", "The crystal lies 28 meV per atom above another structure of this formula, one from the Materials Project in space group C2/m.", "The magnetic order is undecided, since the lowest states are too close to rank with confidence.", "In its magnetic order, a distortion strains the crystal by up to 0.4% and shifts atoms by up to 0.02 Å, which is averaged out in the structure that is given.", "Calculated moments can open a gap as narrow as this crystal's in one that is really a metal, as r²SCAN's do in TaSe₂, though a real gap may also be wider."]}, "run_times": {"this_property": ["r²SCAN single point with electric field gradients, 2 runs (14 atoms, spin-polarised): 5.1 min (280 k-points) and 8.3 min (576 k-points) on 16 vCPUs (AMD EPYC).", "r²SCAN single point (14 atoms, 280 k-points, spin-polarised): 5.6 min on 16 vCPUs (AMD EPYC).", "Together these used 5.1 vCPU-hours."]}}